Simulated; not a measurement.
{"formula": "TlV(SO4)2", "space_group": "R-3", "property": "magnetic ground state among collinear orders", "method": {"name": "r²SCAN+U (U = 1 eV on V)", "program": "our DFT code", "known_error": "On oxides and halides with a U in our tests, it told rightly whether a magnet has a net moment or is an antiferromagnet in 158 of 184, missed measured ordered moments by 0.3 μB on average, and gave an order to 10 of 11 that really have none. Its competing phases and elements may have used any of our builds. Put on one zero, their energies agreed within 0.13 meV per atom in nine of ten, but about one magnetic run in fifty ended in another state."}, "notes": ["The moments are spins alone, and a site's is that within a sphere whose radius is about 0.4 of its atom's shortest bond.", "The values with spin–orbit coupling rest on a further run, with no atom moved and the spins started along c. All the others leave it out.", "In our tests on oxides, the gap in r²SCAN with a U missed measured ones by 0.5 eV on average, and was about as often too wide as too narrow."], "caution": "Some of these results are doubtful; see the notes after them.", "structure": {"cell": {"a": 4.839, "c": 24.773}, "sites": [["Tl", "3a", 0, 0, 0], ["V", "3b", 0, 0, 0.5], ["S", "6c", 0, 0, 0.2345], ["O", "6c", 0, 0, 0.2933], ["O", "18f", 0.0289, 0.3949, 0.881]], "relaxed_in": "r²SCAN+U (U = 1 eV on V)", "starting_structure": "a calculated one from the Alexandria database"}, "values": {"magnetic_order": "ferromagnetic", "kind_of_order_is_decided_in_this_method": false, "net_moment_μB_per_formula_unit": 2.0, "magnetisation_T": 0.14, "site_moments_μB": {"V": 1.58}, "with_spin_orbit": {"sizes_of_spin_moments_μB": {"V": 1.58}, "net_spin_moment_μB_per_formula_unit": 2.0}, "without_it_on_the_same_k_points": {"sizes_of_spin_moments_μB": {"V": 1.58}, "net_spin_moment_μB_per_formula_unit": 2.0}, "list_of_orders": [{"order": "spins opposed in none of the V–V pairs at 4.84 Å and all at 8.72 Å", "energy_meV_per_magnetic_atom": 0.0}, {"order": "parallel spins", "energy_meV_per_magnetic_atom": 0}, {"order": "spins opposed in 2/3 of the V–V pairs at 4.84 Å and 2/3 at 8.72 Å", "energy_meV_per_magnetic_atom": 0.7}, {"order": "spins opposed in 2/3 of the V–V pairs at 4.84 Å and 1/3 at 8.72 Å", "energy_meV_per_magnetic_atom": 0.7}]}, "ground_state": {"method": "r²SCAN+U", "program": "our DFT code", "energy_above_hull_meV_per_atom": 0}, "repeats": [{"of": "relaxation and ground state", "report": ["VASP relaxed TlV(SO₄)₂ again in r²SCAN+U, from our DFT code's structure and magnetic order, with VASP's own PAW files. Our DFT code's values are in brackets.", "It has space group R-3, with a = 4.837 Å (4.839 Å), c = 24.770 Å (24.773 Å), and no atom shifted by more than 0.004 Å within the cell.", "Formation energy: −1.759 eV per atom (−1.782).", "Volume: 13.94 Å³ per atom (13.96).", "Gap: 1.61 eV (1.65).", "Net moment: 2.00 μB per formula unit (2.00).", "Largest site moment: 1.58 μB (1.58).", "VASP's U acts within its atomic spheres, on other orbitals than our DFT code's, so the codes differ more than they would without a U. VASP's fitted energies for V and O were matched to our DFT code's results, so the formation energies agree partly by construction.", "The repeat ended in the magnetic order that it was started in.", "VASP can't search for the lowest filling of the d orbitals, so it was started from the one that our DFT code found, and kept that. Started from free atoms instead, it finds the same filling."], "run_times": {"this_calculation": ["The learned potential PET-OMat, finite-difference Hessian to precondition DFT's relaxation (12 atoms): 10 s on 4 vCPUs (AMD EPYC).", "VASP, r²SCAN+U relaxation (12 atoms, 256 k-points, spin-polarised, 3 steps): 9.4 min on 16 vCPUs (Intel Xeon).", "VASP, r²SCAN+U single point (12 atoms, 256 k-points, spin-polarised): 3.7 min on 16 vCPUs (AMD EPYC).", "VASP, r²SCAN+U single point with band energies (12 atoms, 256 k-points, bands at 94 k-points, spin-polarised): 9.9 min on 16 vCPUs (Intel Xeon).", "Together these used 6.1 vCPU-hours."]}}], "notes_on_the_results": {"notes": ["By their coarse meshes of k-points, the list's energies can be several meV off.", "The lowest orders that were compared lie within 1 meV per magnetic atom of each other, so in this method the crystal would order only below about 10 K, if at all, unless other pairs of spins couple more strongly.", "The magnetic order is undecided, since the lowest states are too close to rank with confidence. One of them has opposed spins and no net moment, and the values are for another.", "This is the lowest state found from five collinear starts. The list's distances and energies, per V, are from rougher runs with fewer k-points, on the structure relaxed from parallel spins. With the full k-points, and relaxed only where that promised a gain, the best other state lies within 0.1 meV per V of it. In the rougher runs, an opposed order at +0.7 meV per V has a gap in r²SCAN+U that is 0.18 eV wider than parallel spins'. The list leaves out the state without moments, which lies at +2093.", "The electrons with a U may settle in several states, and this is the lowest that a search found in this cell."]}}